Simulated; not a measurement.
{"formula": "RbH", "space_group": "Fm-3m", "property": "point defect", "of": {"defect": "Ba on Rb's site"}, "method": {"name": "r²SCAN+rVV10 supercell at one k-point, searched from several starting structures in PBEsol, corrected for its size, and set against HSE06's band edges", "program": "VASP 6.6.1, with our DFT code for the band edges and the permittivity, and pydefect 0.10.1 for the correction"}, "notes": ["Charges from +1 to −1 were calculated, in a supercell of 54 atoms whose images lie 12.6 Å apart. There, at one mean-value k-point, away from Γ, VASP relaxed ten defect structures with PBEsol, and then, with r²SCAN+rVV10, the best at each charge that the defect held. A relaxation stops, often at its first step in the second functional, once it is predicted to gain under 4 meV more in the first or 8 meV in the second, and that gain is counted. One that runs out of steps may have up to 50 meV left. The size correction (after Kumagai and Oba) uses a static permittivity of 7.2.", "The remaining notes are on the crystal's structure and ground state.", "The gap in r²SCAN+rVV10 is typically 20 to 30% too narrow, by our tests."], "caution": "Some of these results are doubtful; see the notes after them.", "values": {"host_band_gap_eV": 3.9, "stable_charges": [1, 0], "further_charges_may_be_stable": true, "transition_levels": [{"charges": "+1/0", "above_valence_band_eV": null, "below_conduction_band_eV": null}], "formation_energy_with_fermi_level_at_valence_band_top_eV": {"+1": -2.15, "0": null}, "formation_energy_with_fermi_level_in_mid_gap_eV": -0.2, "growth_for_these_energies": {"chemical_potentials_from_elements_at_0_K_eV": {"Ba": -0.87, "Rb": 0.0}, "in_equilibrium_with": ["elemental Rb", "solid BaH₂ from the Materials Project"]}, "unpaired_electrons": {"+1": 0, "0": 1}}, "structure": {"cell": {"a": 5.948}, "sites": [["Rb", "4a", 0, 0, 0], ["H", "4b", 0.5, 0.5, 0.5]], "relaxed_in": "r²SCAN+rVV10", "starting_structure": "a measured one, of the deuterated compound, from the Crystallography Open Database"}, "ground_state": {"method": "r²SCAN+rVV10", "program": "our DFT code", "energy_above_hull_meV_per_atom": 0, "magnetic_order": "none"}, "notes_on_the_results": {"notes": ["Aligned by the mean electrostatic potential, HSE06's valence-band top lies 0.43 eV below r²SCAN+rVV10's, and its conduction-band bottom 0.26 eV above r²SCAN+rVV10's, whose gap is 3.22 eV with the supercell's settings. Unless it is said below, a deep level stays put while those edges move, so its depth changes by that edge's shift.", "It isn't known whether the defect can turn negative.", "At a charge of +1, it has 6 H at 2.71 Å, where Rb had 6 H at 2.97 Å. At a charge of 0 the defect has the localised electron. 42% of its orbital is on one Ba. The Ba's 6 bonds to H, of 2.71 Å, lengthen by 0.09 Å.", "By these energies the crystal can't form from H₂ at 1000 K and 1 bar (−0.71 eV for H), so the growth that needs the least of that gas is taken, whether or not it is the best.", "The following capture's numbers are only for information, and aren't settled, since the energy of one of its two charges isn't. At a charge of 0 the defect can capture a hole from the valence-band top, which frees 2.99 eV. The atoms then move, by 2.1 amu^½ Å in mass-weighted distance, and give 0.55 eV to phonons, so the emission peaks at 2.44 eV. Of that relaxation, 0.38 eV is the correction for the cell's size, mostly for the ions' polarisation beyond it. The motion and its forces are only those within the cell. By the forces that set off that motion, the phonons' mean energy is 80 meV, and so the Huang–Rhys factor is 6.9. That makes the band 0.49 eV wide at half its height in the cold, and 0.52 eV at 300 K. The two states' parabolas cross 2.7 eV up, which is the classical barrier to capture without light. Any error in HSE06's gap passes into these energies.", "At a charge of −1 the extra electrons spread widely from each of the search's usual starting structures that settled in PBEsol, whose conduction band lies too low. So three distorted starting structures were relaxed again at a k-point where that band lies 0.61 eV higher. None gave a settled structure with those electrons localised in the gap. A DX centre isn't ruled out.", "At a charge of 0 the electron is loosely trapped. In our tests such ones came out up to 1.1 eV deeper than in HSE06, so that charge's energy and levels aren't settled.", "These numbers aren't settled, and are only for information. With the Fermi level at the valence-band top, the formation energy came out at 0.84 eV at a charge of 0. A localised carrier's energy is from an orbital of the distorted cell without it, and moves with its band edge from r²SCAN to HSE06. Counted from the valence-band top, the runs put the level (+1/0) at 2.99 eV.", "With the Fermi level less than 2.15 eV above the valence-band top its energy is below zero, so it would form until it had pushed the Fermi level back.", "Only the nearest neighbours are listed, so longer bonds may be left out. HSE06 often makes so wide a gap too narrow, by a few tenths of an eV or, in the widest, by over 2 eV, so levels may lie further from one edge or both than is given, and one just inside the true gap may be missed. The edges' error also passes into the formation energies of charged states, and of those with a shallow or localised carrier.", "The remaining notes are on the crystal's structure and ground state.", "Learned potentials relaxed some other structures of this formula and put them higher, and DFT didn't calculate them, so one may still be lower."], "on_the_method": {"known_error": "Twenty donors' levels were 0.15 eV from measured ones on average, but the seven deeper than 0.1 eV were 0.4 off and the worst 1.4; formation energies were 0.5 eV off for Schottky and Frenkel pairs, nearly all in halides, and a like calculation of neutral oxygen vacancies was 0.8 eV off."}}, "run_times": {"this_property": ["Our DFT code, r²SCAN single point, 2 runs (2 atoms): 3 s (6×6×6 k-mesh) and 4 s (9×9×9 k-mesh) on 4 vCPUs (AMD EPYC).", "Our DFT code, r²SCAN single point with band energies, 2 runs (2 atoms, 6×6×6 k-mesh): 4 s (bands at 47 k-points) and 4 s (bands at 3 k-points) on 4 vCPUs.", "Our DFT code, HSE06 single point with band energies (2 atoms, 5×5×5 k-mesh, bands at 1 k-point): 5 s on 16 vCPUs (AMD EPYC).", "Our DFT code, r²SCAN single point with band energies (2 atoms, 7×7×7 k-mesh, bands at 4 k-points): 4 s on 4 vCPUs (AMD EPYC).", "Our DFT code, r²SCAN DFPT Γ-point phonons, permittivity and Born charges with their ground state (2 atoms, 6×6×6 k-mesh, further k-points of its own for the field's response): 8 s on 4 vCPUs (AMD EPYC).", "pydefect, finite-size charge corrections, 14 runs: 2 to 3 s each on 4 vCPUs, summing to 35 s.", "Its runs, timed or not, include those on the perfect crystal, and any on an element, but not those behind its hull of competing phases."]}}